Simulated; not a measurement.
{"material": "amorphous SiO₂/largely crystalline HfO₂ with an oxide layer of 75% Sr and 25% In", "family": "dipole layers between amorphous silica and largely crystalline hafnia", "design": {"dopant": "Sr", "codopant": "In", "share": 25}, "added_cations_1e14_per_cm2": {"In": 1.81, "Sr": 5.44}, "method": "Learned potentials made this structure. NEP89 quenched the two films, and PET-MAD relaxed them, and then, with every mass set to 25 u, melted the middle of the stack at 5000 K, held it at 3200 K for 4.5 ps, cooled it to 1400 K in 9 ps and then to 100 K, and relaxed it. r²SCAN at 500 eV (PAW, Γ point, dipole correction) then relaxed it for up to 12 steps, towards 0.12 eV/Å. Atoms tagged 0 stayed where the potentials put them, and those tagged 2 moved as one body. The undoped stacks' and crystalline oxides' values were calculated beforehand in the DFT code, with the same PAW files. A threshold shift is the vacuum step of a blank, which is the same stack with a layer of HfO₂, less this stack's.", "check_against_measurements": "This method missed its check: for six elements, differences between mean shifts were 0.32 V off, where 0.25 was allowed and predicting no change gives 0.44. That supports a large change's direction, and not its size. The other quantities are unchecked. No measured shift was compared for In. Measured with Sr alone, in other stacks: the most negative of five caps of unknown dose (Kirsch et al., Applied Physics Letters, 2008), whose shifts were 0.25 to 0.6 V in size (Sivasubramani et al., VLSI Symposium 2007).", "limits": "There is no silicon channel, gate metal or fixed charge, and the layer was put at the interface by hand. The potentials have no explicit long-range electrostatics. PET-MAD's energies favour large dipoles more than r²SCAN's do, so it probably exaggerates differences between layers. The slab's free faces can set its gap. The melt's height is fixed by an assumed volume for each oxide, which the added thickness mostly repeats.", "note": "This is one small glass. Its step scatters from glass to glass by 0.6 to 1.2 V, depending on the layer, so only the mean of many is a prediction. A state's shares are as the DFT code divides it among the atoms, and another division would give other shares.", "zero_of_the_shifts": "The blank only adds HfO₂ to HfO₂, which should shift nothing, yet its vacuum step lies 0.26 ± 0.05 V from that of the stack with no layer, for an unknown cause. So the zero of these shifts is unsure by about that much, and those from the blank were mostly more negative than the measured ones.", "threshold_shift_of_all_cells_V": {"mean": -1.067, "standard_error": 0.08, "cells": 127, "mean_from_the_stack_with_no_layer": -0.805}, "r2SCAN": {"vacuum_step_hafnia_less_silica_eV": -0.456, "slab_gap_eV": 3.802, "highest_filled_state_shares": {"Si": 0.0, "O": 0.95, "Hf": 0.04, "In": 0.0, "Sr": 0.0}, "lowest_empty_state_shares": {"Si": 0.11, "O": 0.62, "Hf": 0.01, "In": 0.2, "Sr": 0.06}, "threshold_shift_V": -0.165, "largest_force_left_eV_per_angstrom": 0.112, "dopants": {"In": {"effective_coordination_number": 4.8, "oxygen_bond_angstrom": 2.12, "share_of_its_oxygens_on_Si": 0.45, "share_of_its_oxygens_on_Hf": 0.55}, "Sr": {"effective_coordination_number": 4.96, "oxygen_bond_angstrom": 2.554, "share_of_its_oxygens_on_Si": 0.62, "share_of_its_oxygens_on_Hf": 0.5}}, "Si_O_Si_bridges": 41, "oxygens_on_one_Si": 15, "O_O_bonds": 0}, "structure_from_the_learned_potentials": {"cell_angstrom": [10.5, 10.5, 30.0], "elements": "Si O O Si Si O O O O Si O O O Si O Si O Si O O O O Si O Si Si Si Si O O Si O O O Si Si Si Si O O O O Si O O O Si O O O O O O O O Si O O O O O O O O O Si O Si O Si O Si O O O Hf O O Hf O Hf Hf Hf O O Hf Hf O Hf O O O Hf O Hf O O O O O Hf Hf O O Hf O Hf O O O O O O Hf Hf O O Hf O O O O O Hf O Hf O O O Hf O Hf O O O Hf Hf O O Hf O O O O O In O Sr Sr Sr O O O Sr Sr In O O Sr O O", "tags": "01111010111010101101110001110011001101001000010100111111110111100010000121221121212121122221121111212221221111211112212212112222221221121211212111111111111111111", "positions_angstrom": [[6.169, 8.598, 8.879], [8.67, 8.625, 11.477], [9.613, 2.914, 10.38], [9.358, 9.111, 12.857], [5.818, 6.877, 13.812], [3.147, 6.063, 7.12], [2.892, 8.7, 11.672], [7.966, 6.501, 6.377], [5.294, 8.278, 10.255], [5.974, 2.532, 15.364], [8.75, 3.862, 16.99], [3.481, 0.656, 8.54], [4.786, 7.218, 12.61], [1.668, 5.991, 7.81], [4.526, 2.645, 14.667], [1.436, 3.488, 6.511], [1.364, 0.22, 15.934], [8.306, 1.243, 14.125], [7.749, 8.847, 9.071], [8.797, 2.451, 13.233], [5.044, 1.298, 10.532], [0.454, 9.461, 12.587], [9.06, 3.06, 6.857], [9.16, 4.525, 7.501], [2.323, 1.757, 8.728], [0.35, 5.708, 12.474], [1.776, 8.496, 12.846], [0.14, 7.02, 9.65], [2.502, 4.258, 5.498], [5.231, 5.897, 5.72], [8.988, 9.272, 10.011], [1.339, 6.931, 12.977], [0.892, 1.212, 9.249], [1.892, 6.64, 9.29], [4.556, 8.576, 11.698], [7.61, 4.665, 16.235], [6.396, 6.218, 6.864], [8.309, 6.63, 14.061], [6.425, 4.864, 7.801], [9.197, 1.808, 7.89], [4.921, 6.091, 14.896], [5.918, 7.503, 7.72], [6.14, 3.351, 7.224], [2.119, 2.193, 7.175], [5.834, 2.175, 8.294], [2.916, 2.763, 9.898], [3.899, 4.96, 6.148], [9.437, 8.87, 17.036], [10.445, 3.09, 5.916], [4.702, 3.563, 6.475], [2.355, 8.875, 14.288], [3.123, 1.783, 12.345], [10.378, 6.143, 10.965], [9.455, 5.6, 13.305], [5.153, 9.812, 12.506], [4.02, 2.458, 11.123], [4.879, 3.688, 11.667], [9.155, 0.37, 10.058], [7.493, 2.953, 6.342], [1.192, 4.371, 12.632], [9.322, 7.951, 13.977], [10.481, 8.63, 9.692], [9.017, 0.942, 15.521], [9.209, 6.753, 8.708], [0.376, 6.528, 6.89], [5.028, 0.92, 8.958], [8.516, 10.392, 13.255], [9.854, 1.72, 9.373], [5.696, 10.062, 8.458], [9.309, 6.097, 7.26], [1.32, 4.409, 7.871], [2.552, 9.638, 15.746], [7.402, 10.168, 22.684], [7.446, 3.91, 19.23], [2.148, 2.432, 24.45], [5.652, 3.804, 22.975], [4.033, 10.291, 15.557], [1.924, 9.264, 20.925], [3.904, 6.387, 24.077], [5.296, 7.86, 17.36], [2.152, 3.802, 22.977], [4.495, 6.092, 16.918], [9.151, 9.054, 22.977], [3.871, 9.89, 19.022], [5.654, 5.242, 24.501], [7.655, 0.392, 20.06], [0.258, 5.659, 20.388], [7.4, 7.642, 22.493], [0.404, 6.389, 24.077], [0.399, 7.641, 22.493], [9.152, 7.683, 24.45], [5.901, 6.708, 20.259], [2.145, 8.708, 19.014], [5.654, 10.492, 24.5], [10.154, 0.354, 17.047], [3.9, 2.215, 18.972], [8.831, 6.595, 19.953], [9.253, 4.298, 20.923], [2.149, 7.682, 24.452], [6.265, 4.998, 17.122], [2.151, 9.053, 22.979], [7.404, 6.388, 24.076], [3.896, 7.641, 22.494], [7.213, 9.203, 18.872], [0.402, 1.139, 24.075], [0.402, 10.166, 22.687], [0.483, 0.479, 20.701], [2.167, 1.403, 20.669], [0.703, 7.231, 19.068], [9.328, 1.628, 20.417], [0.398, 2.39, 22.491], [3.532, 7.261, 19.421], [0.29, 2.052, 17.895], [9.306, 3.037, 18.802], [7.411, 5.348, 20.579], [9.152, 10.492, 24.501], [3.895, 2.39, 22.491], [5.612, 3.191, 18.677], [0.404, 4.918, 22.688], [2.152, 10.491, 24.501], [4.252, 4.822, 18.645], [5.649, 2.433, 24.446], [2.157, 4.934, 20.814], [4.029, 5.633, 20.52], [2.155, 5.24, 24.502], [3.902, 1.139, 24.075], [9.149, 2.433, 24.446], [3.902, 4.917, 22.687], [5.65, 7.683, 24.449], [9.152, 3.804, 22.975], [6.958, 3.779, 15.0], [7.403, 1.14, 24.073], [3.901, 10.166, 22.687], [8.356, 0.99, 18.247], [2.676, 5.441, 16.418], [5.651, 9.054, 22.976], [4.088, 0.862, 20.414], [7.397, 2.393, 22.49], [6.054, 1.616, 19.999], [5.374, 8.432, 19.323], [9.153, 5.242, 24.501], [9.186, 9.534, 20.832], [7.403, 4.919, 22.685], [5.638, 9.717, 20.905], [0.232, 4.551, 18.793], [9.263, 8.383, 19.036], [6.656, 1.233, 14.529], [3.451, 4.586, 13.546], [6.907, 9.573, 16.351], [2.196, 3.442, 17.896], [5.914, 2.231, 16.933], [6.89, 7.885, 14.474], [7.044, 5.958, 13.141], [0.548, 2.1, 12.205], [7.606, 3.907, 11.756], [4.34, 0.719, 13.723], [0.542, 10.058, 18.859], [8.343, 6.006, 15.596], [0.519, 6.674, 16.552], [2.334, 8.505, 16.91], [5.532, 4.235, 20.884]]}, "structure_after_r2SCAN": {"cell_angstrom": [10.5, 10.5, 30.0], "elements": "Si O O Si Si O O O O Si O O O Si O Si O Si O O O O Si O Si Si Si Si O O Si O O O Si Si Si Si O O O O Si O O O Si O O O O O O O O Si O O O O O O O O O Si O Si O Si O Si O O O Hf O O Hf O Hf Hf Hf O O Hf Hf O Hf O O O Hf O Hf O O O O O Hf Hf O O Hf O Hf O O O O O O Hf Hf O O Hf O O O O O Hf O Hf O O O Hf O Hf O O O Hf Hf O O Hf O O O O O In O Sr Sr Sr O O O Sr Sr In O O Sr O O", "tags": "01111010111010101101110001110011001101001000010100111111110111100010000121221121212121122221121111212221221111211112212212112222221221121211212111111111111111111", "positions_angstrom": [[6.169, 8.598, 8.879], [8.75, 8.65, 11.479], [9.656, 2.938, 10.355], [9.572, 9.072, 12.81], [6.125, 6.888, 13.795], [3.147, 6.063, 7.12], [3.112, 8.707, 11.732], [7.966, 6.501, 6.377], [5.362, 8.244, 10.252], [6.291, 2.555, 15.314], [9.108, 3.849, 16.934], [3.481, 0.656, 8.54], [5.06, 7.246, 12.634], [1.668, 5.991, 7.81], [4.849, 2.699, 14.606], [1.436, 3.488, 6.511], [1.638, 0.314, 15.852], [8.602, 1.235, 14.136], [7.749, 8.847, 9.071], [9.106, 2.397, 13.197], [5.063, 1.301, 10.523], [0.655, 9.385, 12.466], [9.06, 3.06, 6.857], [9.16, 4.525, 7.501], [2.323, 1.757, 8.728], [0.564, 5.677, 12.414], [1.961, 8.449, 12.847], [0.152, 7.049, 9.641], [2.502, 4.258, 5.498], [5.231, 5.897, 5.72], [8.993, 9.287, 9.997], [1.59, 6.865, 12.916], [0.892, 1.212, 9.249], [1.892, 6.64, 9.29], [4.761, 8.591, 11.735], [7.965, 4.645, 16.184], [6.396, 6.218, 6.864], [8.611, 6.587, 14.035], [6.425, 4.864, 7.801], [9.197, 1.808, 7.89], [5.25, 6.084, 14.877], [5.918, 7.503, 7.72], [6.14, 3.351, 7.224], [2.119, 2.193, 7.175], [5.834, 2.175, 8.294], [2.919, 2.745, 9.916], [3.899, 4.96, 6.148], [9.835, 8.98, 17.039], [10.445, 3.09, 5.916], [4.702, 3.563, 6.475], [2.429, 8.792, 14.337], [3.263, 1.806, 12.378], [10.443, 6.207, 10.986], [9.726, 5.506, 13.316], [5.403, 9.85, 12.462], [4.078, 2.488, 11.114], [4.952, 3.722, 11.609], [9.144, 0.387, 10.056], [7.493, 2.953, 6.342], [1.436, 4.355, 12.466], [9.623, 7.885, 13.894], [10.48, 8.658, 9.624], [9.268, 0.998, 15.563], [9.209, 6.753, 8.708], [0.376, 6.528, 6.89], [5.028, 0.92, 8.958], [8.803, 10.342, 13.342], [9.854, 1.72, 9.373], [5.696, 10.062, 8.458], [9.309, 6.097, 7.26], [1.32, 4.409, 7.871], [2.783, 9.687, 15.686], [7.841, 10.372, 22.665], [7.859, 4.085, 19.186], [2.588, 2.637, 24.43], [6.092, 4.008, 22.955], [4.263, 10.283, 15.417], [2.39, 9.495, 20.903], [4.343, 6.592, 24.058], [5.712, 7.918, 17.349], [2.591, 4.007, 22.958], [4.88, 6.168, 16.903], [9.591, 9.258, 22.958], [4.304, 10.031, 18.979], [6.094, 5.446, 24.481], [8.053, 0.521, 20.084], [0.682, 5.784, 20.36], [7.84, 7.846, 22.474], [0.843, 6.593, 24.058], [0.838, 7.845, 22.473], [9.591, 7.888, 24.431], [6.325, 6.858, 20.249], [2.571, 8.865, 19.008], [6.093, 10.697, 24.481], [10.5, 0.482, 17.059], [4.339, 2.333, 18.926], [9.261, 6.742, 19.945], [9.677, 4.447, 20.898], [2.588, 7.887, 24.433], [6.618, 5.0, 17.056], [2.59, 9.257, 22.959], [7.843, 6.593, 24.057], [4.336, 7.845, 22.474], [7.629, 9.336, 18.858], [0.842, 1.344, 24.056], [0.841, 10.371, 22.667], [0.916, 0.669, 20.675], [2.586, 1.614, 20.602], [1.136, 7.382, 19.109], [9.724, 1.781, 20.431], [0.838, 2.595, 22.471], [3.942, 7.411, 19.431], [0.694, 2.167, 17.906], [9.693, 3.163, 18.794], [7.834, 5.494, 20.557], [9.591, 10.696, 24.481], [4.335, 2.595, 22.472], [6.04, 3.301, 18.624], [0.843, 5.122, 22.668], [2.592, 10.696, 24.482], [4.678, 4.944, 18.635], [6.089, 2.638, 24.427], [2.583, 5.041, 20.768], [4.462, 5.771, 20.498], [2.594, 5.445, 24.483], [4.342, 1.344, 24.056], [9.589, 2.638, 24.427], [4.342, 5.121, 22.668], [6.089, 7.888, 24.429], [9.592, 4.009, 22.955], [7.313, 3.774, 14.934], [7.842, 1.344, 24.054], [4.341, 10.371, 22.668], [8.759, 1.138, 18.273], [3.041, 5.548, 16.435], [6.091, 9.259, 22.957], [4.502, 0.998, 20.38], [7.837, 2.597, 22.471], [6.473, 1.769, 19.997], [5.794, 8.566, 19.301], [9.593, 5.447, 24.481], [9.615, 9.692, 20.829], [7.842, 5.124, 22.665], [6.071, 9.868, 20.878], [0.594, 4.726, 18.727], [9.69, 8.539, 19.058], [6.943, 1.25, 14.473], [3.659, 4.661, 13.546], [7.345, 9.562, 16.308], [2.589, 3.566, 17.966], [6.266, 2.284, 16.887], [7.209, 7.879, 14.453], [7.328, 5.959, 13.108], [0.765, 2.11, 12.096], [7.786, 3.853, 11.849], [4.611, 0.786, 13.664], [0.938, 10.192, 18.847], [8.66, 6.01, 15.578], [0.885, 6.768, 16.612], [2.656, 8.63, 16.923], [5.97, 4.392, 20.869]]}, "run_times": ["melt and quench of 2 cells with the learned potential PET-MAD, 64 runs (161 atoms): 3,834 to 8,552 s each on 4 vCPUs (AMD EPYC).", "r²SCAN relaxation, 128 runs (161 atoms): 103 to 1,333 s each on 16 vCPUs (AMD EPYC, Intel Xeon).", "HSE06 single point, 4 runs (161 atoms): 414 to 574 s each on 16 vCPUs (AMD EPYC)."]}